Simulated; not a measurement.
{"formula": "TaRh2Pt6", "space_group": "P4_2/mnm", "property": "relaxed structure and formation energy", "method": {"name": "r²SCAN", "program": "our DFT code", "known_error": "On alloys and other crystals with few anions or none in our tests, it missed measured formation enthalpies by 0.05 eV per atom and volumes by 1.5% on average. Its competing phases and elements may have used any of our builds. Put on one zero, their energies agreed within 0.13 meV per atom in nine of ten, but about one magnetic run in fifty ended in another state."}, "notes": ["A learned potential took the relaxation's first steps, and DFT finished it. No distortion of lower symmetry was looked for, except any that an order of spins or orbitals brings, so the crystal may be unstable against one.", "The values with spin–orbit coupling rest on a further run, with no atom moved. All the others leave it out. In our tests on six compounds, our DFT code and VASP differed by 0.01 eV per atom on average in the coupling's effect on the formation energy.", "The hull is built from a list of measured and predicted phases of these elements, in the same method. Most of those were relaxed by a learned potential and then loosely by DFT, which in a few left the potential's cell as it was.", "In our tests the cohesive energies of 22 transition metals missed by 0.4 eV per atom on average, and a compound carries its elements' errors in proportion.", "The states at the Fermi level are averaged over about 0.1 eV.", "A label such as Pt1 counts that element's sites, in the structure's order.", "The formation energy is relative to bcc Ta, fcc Rh and fcc Pt.", "Our list of phases has no other structure of this formula, so none was compared."], "values": {"formation_energy_eV_per_atom": -0.434, "energy_above_hull_meV_per_atom": 0, "cohesive_energy_eV_per_atom": 6.31, "band_gap_eV": 0.0, "states_at_fermi_level_per_eV_per_atom": 0.94, "unenhanced_sommerfeld_coefficient_mJ_per_K2_per_mol_of_atoms": 2.22, "density_g_per_cm3": 19.07, "volume_Å3_per_atom": 15.07, "magnetic_order": "none", "formation_energy_with_spin_orbit_eV_per_atom": -0.422, "band_gap_with_spin_orbit_eV": 0.0, "states_at_fermi_level_with_spin_orbit_per_eV_per_atom": 0.93, "dimensions_of_bonding": 3, "is_polar": false, "nearest_neighbours_Å": {"Rh–Pt": 2.69, "Ta–Rh": 2.72, "Ta–Pt": 2.73}, "neighbours": {"Ta": "4 Rh at 2.72 Å and 8 Pt (4 at 2.73 and 4 at 2.74 Å) [cuboctahedron]", "Rh": "10 Pt at 2.69 to 2.85 Å and 2 Ta at 2.72 Å [cuboctahedron]", "Pt1": "4 Rh (2 at 2.69 and 2 at 2.85 Å), 2 Ta at 2.73 Å and 6 Pt (4 at 2.75 and 2 at 2.82 Å) [cuboctahedron]", "Pt2": "1 Ta at 2.74 Å, 3 Rh (2 at 2.75 and 1 at 2.83 Å) and 8 Pt at 2.75 to 2.85 Å [cuboctahedron]"}, "shortest_distances_of_other_pairs_Å": {"Rh–Rh": 3.8, "Ta–Ta": 3.9}, "lowest_mixture_of_other_formulas": [{"formula": "TaPt8", "space_group": "I4/mmm", "share_of_atoms": 0.714, "formation_energy_eV_per_atom": -0.445, "structure_is_by_analogy": true}, {"formula": "Rh", "share_of_atoms": 0.159}, {"formula": "TaRh2Pt", "space_group": "P4/mmm", "share_of_atoms": 0.127, "formation_energy_eV_per_atom": -0.722, "structure_is_from": "OQMD"}], "energy_above_that_mixture_meV_per_atom": -25}, "structure": {"cell": {"a": 8.334, "c": 3.904}, "sites": [["Ta", "2a", 0, 0, 0], ["Rh", "4f", 0.339, 0.339, 0], ["Pt", "4g", 0.3378, 0.6622, 0], ["Pt", "8i", 0.0001, 0.6713, 0]], "relaxed_in": "r²SCAN", "before_relaxation": {"source": "a calculated one from the Alexandria database", "space_group": "P4_2/mnm", "cell": {"a": 8.392, "c": 3.945}, "sites": [["Ta", "2a", 0, 0, 0], ["Rh", "4f", 0.3387, 0.3387, 0], ["Pt", "4g", 0.3375, 0.6625, 0], ["Pt", "8i", 0.0003, 0.6709, 0]]}}, "notes_on_the_results": {"notes": ["The relaxed crystal is itself among the listed phases, one from Alexandria.", "No lower state came from starting with parallel or opposed spins. The first, coarse run had moments, which died in the relaxation."]}, "run_times": {"relaxation_and_ground_state": ["The learned potential PET-MAD, first guess at the structure, which DFT may not use (18 atoms): 15 s on 4 vCPUs (AMD EPYC).", "Our DFT code, r²SCAN single point, 13 runs (18 atoms): from 9 s (162 k-points, light settings) to 29 s (108 k-points, spin-polarised, light settings) on 4 vCPUs (AMD EPYC), summing to 4.2 min.", "Our DFT code, r²SCAN single point, 9 runs: from 9 s (18 atoms, 108 k-points, spin-polarised, light settings) to 43 s (36 atoms, 81 k-points, spin-polarised, light settings) on 16 vCPUs, summing to 3.1 min.", "Our DFT code, r²SCAN relaxation, 3 runs (18 atoms, 5 steps): from 20 s (350 k-points) to 31 s (160 k-points, spin-polarised) on 16 vCPUs (AMD EPYC), summing to 82 s.", "Our DFT code, r²SCAN single point with band energies (18 atoms, 160 k-points, bands at 109 k-points): 23 s on 16 vCPUs (Intel Xeon).", "Our DFT code, r²SCAN single point with density of states (18 atoms, 64 k-points, 512-point k-mesh for the density of states): 12 s on 16 vCPUs (Intel Xeon).", "Our DFT code, r²SCAN+SOC single point with density of states (18 atoms, 64 k-points, 512-point k-mesh for the density of states): 34 s on 16 vCPUs (AMD EPYC).", "Together these used 1.8 vCPU-hours."]}}